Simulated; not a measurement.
{"formula": "Ba2PtH6", "space_group": "Cmce", "property": "band gap", "method": {"name": "HSE06, without phonons or spin–orbit coupling, but for the values that name the coupling", "program": "dft", "known_error": "In our tests on nine compounds of Pd, Pt or Ir without moments, none an oxide, fluoride or chloride, HSE06 missed the measured gap by 0.3 eV on average, either way."}, "notes": ["HSE06's band edges were sought on its k-mesh, at points where the ground state's bands lie at or near their edges, and where its own levels pointed to a narrower gap. So a place that symmetry doesn't fix is usually taken from those bands, and is only rough.", "The change that spin–orbit coupling makes to the gap is from HSE06 made self-consistent with it.", "Coordinates of k are in the reciprocal axes of the conventional cell."], "values": {"band_gap_eV": 2.69, "gap_type": "indirect", "valence_top_at": "near k = (0.03, 0.25, 0.25)", "conduction_bottom_at": "near k = (1, 0, 0.45)", "least_direct_gap_eV": 2.73, "least_direct_gap_at": "near k = (1, 0, 0.45)", "band_gap_with_spin_orbit_eV": 2.62, "gap_type_with_spin_orbit": "indirect, but nearly direct", "least_direct_gap_with_spin_orbit_eV": 2.63}, "structure": {"cell": {"a": 14.505, "b": 5.991, "c": 5.992}, "sites": [["Ba", "8d", 0.3584, 0, 0], ["Pt", "4a", 0, 0, 0], ["H", "8d", 0.114, 0, 0], ["H", "8e", 0.25, 0.2502, 0.25], ["H", "8f", 0, 0.1965, 0.1965]], "relaxed_in": "r²SCAN", "starting_structure": "a calculated one from the Materials Project"}, "ground_state": {"method": "r²SCAN", "program": "dft", "energy_above_hull_meV_per_atom": 0, "band_gap_eV": 2.1, "band_gap_with_spin_orbit_eV": 2.02, "magnetic_order": "none"}, "run_times": {"this_property": ["HSE06 single point with band energies, 2 runs (18 atoms): 16 s (36 k-points, bands at 8 k-points) and 16 s (3×3×3 k-mesh, bands at 2 k-points) on 16 vCPUs (AMD EPYC).", "HSE06+SOC single point with band energies (18 atoms, 3×3×3 k-mesh, bands at 2 k-points): 1.7 min on 16 vCPUs (AMD EPYC).", "Together these used 35 vCPU-minutes."]}}